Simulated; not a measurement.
{"formula": "ScInTe3", "space_group": "Cmc2_1", "property": "point defect", "of": {"defect": "In vacancy"}, "method": {"name": "HSE06 supercell at one k-point, with the atoms held where r²SCAN+rVV10 left them after a search in PBEsol, and corrected for its size", "program": "VASP 6.6.1, with our DFT code for the band gap and the permittivities, and pydefect 0.10.1 for the correction", "known_error": "This sort of defect wasn't checked systematically, but donors' levels deeper than 0.1 eV were 0.3 eV from measured ones on average, and anion vacancies' 0.5 eV; it binds localised holes less deeply than our study in r²SCAN, by up to 2 eV in the widest gaps."}, "notes": ["Charges from +3 to −3 were calculated, in a supercell of 50 atoms whose images lie 11.1 Å apart. There, at one mean-value k-point, away from Γ, VASP relaxed 45 defect structures with PBEsol, and then, with r²SCAN+rVV10, the best at each charge that the defect held. A relaxation stops, often at its first step in the second functional, once it is predicted to gain under 4 meV more in the first or 8 meV in the second, and that gain is counted. One that runs out of steps may have up to 50 meV left. The size correction (after Kumagai and Oba) uses a static permittivity of 9.3 to 18.2 by axis.", "At a charge of −1 or above, the vacancy's holes can bond the anions around it in many ways. So further starting structures brought those anions together, or moved one towards the empty site. The most promising new structures, if any, were also relaxed in r²SCAN+rVV10, and count where it finds them clearly lower. A still lower one isn't ruled out.", "The remaining notes are on the crystal's structure and ground state.", "Without spin–orbit coupling, a narrow gap in r²SCAN+rVV10 of a compound of Sb, Te, Hg or Tl can be too wide as well as too narrow.", "With spin–orbit coupling a gap in r²SCAN+rVV10 is usually too narrow, so it needn't be nearer the real one than the gap without."], "caution": "Some of these results are doubtful; see the notes after them.", "structure": {"cell": {"a": 4.281, "b": 21.829, "c": 7.065}, "sites": [["Sc", "4a", 0, 0.1675, 0], ["In", "4a", 0, 0.3809, 0.0804], ["Te", "4a", 0, 0.0582, 0.7542], ["Te", "4a", 0, 0.2683, 0.2816], ["Te", "4a", 0, 0.3964, 0.695]], "relaxed_in": "r²SCAN+rVV10", "starting_structure": "a calculated one from the Alexandria database"}, "values": {"host_band_gap_eV": 1.16, "stable_charges": [1, -1, -3], "further_charges_may_be_stable": true, "transition_levels": [{"charges": "+1/-1", "above_valence_band_eV": 0.33, "below_conduction_band_eV": 0.83}, {"charges": "-1/-3", "above_valence_band_eV": 0.79, "below_conduction_band_eV": 0.37}]}, "ground_state": {"method": "r²SCAN+rVV10", "program": "our DFT code", "energy_above_hull_meV_per_atom": 18, "magnetic_order": "none"}, "notes_on_the_results": {"notes": ["VASP then ran HSE06 on seven of the defect's structures and on the perfect cell, with the atoms held. Those are the states that were stable in r²SCAN or might become so. The valence-band top is the perfect cell's highest level, moved by r²SCAN's step from its k-point to the true top, and the gap of 1.2 eV is HSE06's by our DFT code. These values leave out spin–orbit coupling, which narrows the ground state's gap by 0.27 eV.", "A hybrid can put a charge's structures and spins in another order than r²SCAN+rVV10 does, and tends to favour bonds between anions. So any other one that r²SCAN+rVV10 had relaxed was to be repeated too, if by r²SCAN+rVV10's differences of energy it would come within 0.2 eV of being stable in HSE06, within 0.5 eV at a charge that HSE06 hadn't yet run, or within 0.8 eV where it has more such bonds than r²SCAN+rVV10's choice. That added two runs, at a charge of +3 and +1. For the charge of +1, a state with one more such bond lies 0.03 eV below the first one that HSE06 ran, and takes its place. r²SCAN+rVV10 had put it 0.09 eV above its own choice.", "As the Fermi level rises through the gap, the defect's charge goes from +1 to −1, then −3. (+1/−1) lies 0.33 eV above the valence-band top and 0.83 eV below the conduction-band bottom. It takes more than one electron at once (negative U), and there the charge 0 lies 0.17 eV higher. (−1/−3) lies 0.79 eV above the valence-band top and 0.37 eV below the conduction-band bottom. It takes more than one electron at once, but there the charge −2 lies 0.08 eV higher, so near that a negative U isn't shown.", "Counting from the valence-band top, the study from r²SCAN+rVV10's energies, in the same gap, has (+1/−1) unsettled at 0.23 eV; (−1/−2) at 0.54 eV; (−2/−3) at 0.71 eV. That study's energy at a charge of −2 isn't plain r²SCAN's, whose self-interaction tends to spread a carrier. The trapped hole's energy is taken from its orbital, as calculated in the same structure without that carrier.", "At a charge of −3, its 4 nearest Te (at first 2.74 to 2.84 Å away) move by up to 0.2 Å outwards and 0.3 Å inwards. At a charge of −1, one Te atom nearby moves 1.4 Å towards the site, and then has 1 Te at 2.83 Å, 1 In at 2.88 Å and 1 Sc at 2.93 Å. At a charge of +1, one Te atom nearby moves 3.2 Å, into the empty site, and then has 3 Te at 2.80 to 3.11 Å.", "With self-interaction taken out, the study in r²SCAN traps a hole 0.71 eV from the valence-band top, at a charge of −2. Methods can differ by half an eV or more on such a carrier, even on one structure.", "At a charge of +1 it has in effect become Te on In's site beside a vacancy of Te. No barrier to that change was calculated, so a plain vacancy may persist, with other levels. Only the nearest neighbours are listed, so longer bonds may be left out."]}, "run_times": {"this_property": ["Our DFT code, r²SCAN single point, 2 runs (10 atoms): 9 s (36 k-points) and 17 s (120 k-points) on 4 vCPUs (AMD EPYC 9R45).", "Our DFT code, r²SCAN single point with band energies (10 atoms, 60 k-points, bands at 103 k-points): 14 s on 16 vCPUs (AMD EPYC).", "Our DFT code, r²SCAN single point with band energies, 2 runs (10 atoms): 17 s (60 k-points, bands at 16 k-points) and 19 s (80 k-points, bands at 4 k-points) on 4 vCPUs.", "Our DFT code, HSE06 single point (10 atoms, 80 k-points): 1.8 min on 32 vCPUs (AMD EPYC).", "Our DFT code, r²SCAN DFPT Γ-point phonons, permittivity and Born charges with their ground state (10 atoms, 60 k-points, 240-point k-mesh for the density and further k-points of its own for the field's response): 16 min on 4 vCPUs (Intel Xeon Platinum 8488C).", "pydefect, finite-size charge corrections, 67 runs: 2 to 4 s each on 4 vCPUs, summing to 2.6 min.", "Its runs, timed or not, include those on the perfect crystal, and the semilocal search for the defect's structures."]}}